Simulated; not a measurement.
{"formula": "ScFe6Ge6", "space_group": "P6/mmm", "property": "orbital make-up of the electronic states", "method": {"name": "r²SCAN, with Löwdin's projections of the states", "program": "our DFT code", "known_error": "In our tests on 61 crystals, our DFT code and VASP agreed within 0.05 eV on a centre and 1 point on a share nine times in ten, but another choice of orbitals often changes a share by 10 to 60% of itself, and typically moves a centre by 0.1 eV, or by 0.3 for an early metal's d and 0.7 for a metal's p."}, "notes": ["Our DFT code projects the states on free atoms' orbitals, made orthogonal by Löwdin's method, and our own script averages over energy, so counts and shares are approximate.", "A shell's centre is the mean energy of the middle 80% of its filled states, over all its element's atoms, and its marks are the means around their 10% and 90% points. Its count includes its share of the bonds, so a formally empty shell has one too.", "Energies are from the Fermi level, and states are counted down to −12 eV, or −17 for Sc 3d, Ge 4s and Ge 4p. A shell may have gaps between its marks, so its centre is a mean and needn't be a level. Weight in a distant band can pull a mark far out, and the centre too.", "Densities of states are of both spins, and are converged to about 5%, except beside narrow peaks and in dips. Those at the Fermi level are averaged over about 0.1 eV, so beside a steep edge they take in its tail.", "The rest of the states lies in shells that aren't named, such as most elements' outer s, or in no orbital, as between the atoms. Most metals' empty p shells aren't projected on, so their neighbours' counts and shares take in part of that weight.", "The d shell of Sc is wide enough to take in part of the neighbours' states, so its weight in the filled states and at the Fermi level can be too high.", "The remaining notes are on the crystal's structure and ground state.", "r²SCAN can give a metal moments that are too large, or that the real one lacks, and can choose the wrong order."], "values": {"filled_shells": {"Sc 3d": {"electrons_per_atom": 2.1, "centre_eV": -2.5, "lower_mark_eV": -7.6, "upper_mark_eV": -0.4}, "Fe 3d": {"electrons_per_atom": 6.8, "centre_eV": -2.97, "lower_mark_eV": -5.1, "upper_mark_eV": -1.1}, "Ge 4s": {"electrons_per_atom": 1.5, "centre_eV": -9.41, "lower_mark_eV": -12.1, "upper_mark_eV": -4.3}, "Ge 4p": {"electrons_per_atom": 3.0, "centre_eV": -4.19, "lower_mark_eV": -8.4, "upper_mark_eV": -1.4}}, "states_at_the_fermi_level_per_eV_per_atom": 0.41, "mean_states_per_eV_per_atom_in_ranges_from_the_fermi_level": {"−1.5 to 0 eV": 0.51, "−0.3 to 0 eV": 0.32, "0 to 0.3 eV": 0.42, "0 to 1.5 eV": 0.77}, "shares_at_the_fermi_level_percent": {"Fe 3d": 57, "Ge 4p": 18, "Sc 3d": 17, "Ge 4s": 4, "the rest": 5}, "states_at_the_fermi_level_per_eV_per_atom_of_its_element": {"Sc 3d": 0.91, "Fe 3d": 0.51, "Ge 4s": 0.036, "Ge 4p": 0.16}}, "structure": {"cell": {"a": 5.065, "c": 8.101}, "sites": [["Sc", "1a", 0, 0, 0], ["Fe", "6i", 0.5, 0, 0.2491], ["Ge", "2c", "1/3", "2/3", 0], ["Ge", "2d", "1/3", "2/3", 0.5], ["Ge", "2e", 0, 0, 0.3414]], "relaxed_in": "r²SCAN", "starting_structure": "a calculated one from the Materials Project"}, "ground_state": {"method": "r²SCAN", "program": "our DFT code", "energy_above_hull_meV_per_atom": 0, "magnetic_order": "antiferromagnetic"}, "notes_on_the_results": {"notes": ["Within 1.5 eV of the Fermi level the density of states, per eV and atom and averaged over about 0.1 eV, is highest (1.28) at +1.10 eV. Within 1.5 eV of the Fermi level it is lowest (0.29) at −0.15 eV."]}, "run_times": {"this_property": ["Our DFT code, r²SCAN single point with density of states (13 atoms, 320 k-points, 1,800-point k-mesh for the density of states, spin-polarised): 62 s on 16 vCPUs (AMD EPYC)."]}}